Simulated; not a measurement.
{"formula": "Sr3Au2Al4", "space_group": "C2/m", "property": "optical response and colour of a metal", "method": {"name": "r²SCAN", "program": "dft", "known_error": "In our tests on 21 metals, its reflectance near 633 nm missed the measured one by 4 percentage points in the median, but by 19 to 28 in copper, TiN and AuAl₂, and in an earlier test by 38 in VN."}, "notes": ["The spectrum is that of independent particles, without local fields or spin–orbit coupling. The free electrons' damping isn't calculated, but taken as 0.1 eV. The transitions between bands are smeared by 0.1 eV, and their lifetimes, which would smooth peaks and dips, are left out.", "A reflectance is a flat surface's at normal incidence, and the colour is that of its mirror reflection in daylight. They and ε are means over polarisations. The film is free-standing and has that mean ε, and the sunlight is AM1.5G. The sphere is far smaller than the wavelength, and a value for a range is a mean over photon energy.", "r²SCAN puts the filled d bands of Au too high, so any transitions from them begin too low, in a true metal by some tenths of an eV.", "The lowest plasmon is taken as the first energy at which ε₁ rises through zero with an ε₂ under 2, or under 5 if that zero is sharp. The strongest peak of energy loss can lie far higher. Over 8 eV ε₁ often grazes zero, so the plasmon can be many eV wide, and another zero could have counted. Its energy hasn't been tested against measurement."], "structure": {"cell": {"a": 11.857, "b": 4.43, "c": 9.442, "beta": 108.5}, "sites": [["Sr", "2a", 0, 0, 0], ["Sr", "4i", 0.4008, 0, 0.3093], ["Au", "4i", 0.3222, 0, 0.695], ["Al", "4i", 0.1565, 0, 0.4315], ["Al", "4i", 0.2706, 0, 0.9366]], "relaxed_in": "r²SCAN", "starting_structure": "a calculated one from the Alexandria database"}, "values": {"unscreened_plasma_energy_of_free_electrons_eV": 3.38, "least_unscreened_plasma_energy_over_polarisations_eV": 2.23, "polarisation_of_plasmon_and_onset": "in the direction in which the crystal conducts best", "lowest_plasmon_eV": 9.97, "interband_onset_eV": null, "reflectance_percent": {"450 nm": 49, "550 nm": 56, "633 nm": 59, "650 nm": 59}, "permittivity_at_633_nm": {"ε1": -6.0, "ε2": 15}, "interband_ε2": {"0.5 eV": 47, "0.75 eV": 41, "1 eV": 32, "1.25 eV": 24, "1.5 eV": 21, "2 eV": 14, "3 eV": 8.1, "5 eV": 4.2}, "plasmonic_quality_−ε1/ε2_at_633_nm": 0.4, "colour_CIELAB": {"L*": 79, "a*": 1, "b*": 6, "C*": 6}, "sunlight_absorbed_by_an_opaque_piece_percent": 42, "daylight_through_a_10_nm_film_percent": 35, "width_of_hyperbolic_range_eV": 0.0, "absorption_of_a_small_sphere_in_water_um2_per_um3": {"400 to 700 nm": 24, "700 to 1350 nm": 5.8}, "mean_interband_ε2_from_800_to_2500_nm": 32}, "ground_state": {"method": "r²SCAN", "program": "dft", "energy_above_hull_meV_per_atom": 39, "magnetic_order": "none"}, "notes_on_the_results": {"notes": ["The free electrons' plasma energy is 3.38 eV (4.4 along b, 3.2 at 12° from c and 2.2 at 30° from a). The plasmon is given for light polarised in the direction in which the crystal conducts best. With the transitions between bands, the lowest plasmon lies at 9.97 eV, where that polarisation's ε₁ rises through zero and ε₂, with the free electrons' part, is 0.97.", "For light polarised in the direction in which the crystal conducts best, the ε₂ of the transitions between bands is already over 1 at 0.3 eV, the lowest energy that is looked at, so no onset is given. A clear window, in which it stays under 1 just above the plasmon, is looked for only where the plasmon lies under 5 eV.", "At 633 nm, by axis, ε is −11 + 14i along b, −7.8 + 16i along c and 0.91 + 15i perpendicular to the bc plane. Depending on the polarisation, the reflectance runs from 48 to 67%, a contrast of 20 points by the unrounded values.", "The absorption of a small sphere of it in water has no strong, clear peak between 0.5 and 5 eV, but rises to 93 μm² per μm³ by 5 eV. The sphere's plasmon needs ε₁ near −3.5 and a small ε₂.", "From 0.39 eV to 2.02 eV, ε₁ is negative for one polarisation and positive for another, and that is the widest of several such stretches. But to count as hyperbolic it has to be larger in size than ε₂ in both, and no such range is 0.05 eV wide. Within that stretch it comes nearest at 1.48 eV, where ε is −13 + 25i along b and 6.1 + 16i at 39° from a."]}, "run_times": {"this_property": ["r²SCAN single point with independent-particle optics (9 atoms, 288 k-points, 144-point k-mesh for the optics, 122 bands, k·p interpolation between the k-points): 33 s on 16 vCPUs (AMD EPYC)."]}}